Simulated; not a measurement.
{"formula": "NaPtO3", "space_group": "R-3", "property": "relaxed structure and formation energy", "method": {"name": "r²SCAN", "program": "our DFT code", "known_error": "On oxides and halides in our tests, it missed measured formation enthalpies by 0.07 eV per atom and volumes by 1% on average. Its competing phases and elements may have used any of our builds. Put on one zero, their energies agreed within 0.13 meV per atom in nine of ten, but about one magnetic run in fifty ended in another state."}, "notes": ["A learned potential took the relaxation's first steps, and DFT finished it. No distortion of lower symmetry was looked for, except any that an order of spins or orbitals brings, so the crystal may be unstable against one.", "The values with spin–orbit coupling rest on a further run, with no atom moved and the spins started along c. All the others leave it out. In our tests on six compounds, our DFT code and VASP differed by 0.01 eV per atom on average in the coupling's effect on the formation energy.", "The hull is built from a list of measured and predicted phases of these elements, in the same method. Most of those were relaxed by a learned potential and then loosely by DFT, which in a few left the potential's cell as it was.", "In our tests the cohesive energies of 22 transition metals missed by 0.4 eV per atom on average, and a compound carries its elements' errors in proportion.", "The formation energy is relative to bcc Na, fcc Pt and O₂ molecules.", "Our list of phases has no other structure of this formula, so none was compared.", "Without a U, r²SCAN can turn an insulating oxide or halide with moments into a metal.", "The magnetic orders were compared without spin–orbit coupling, which is strong on Pt, and can change which is lowest.", "r²SCAN can give a metal moments that are too large, or that the real one lacks, and can choose the wrong order."], "caution": "Some of these results are doubtful; see the notes after them.", "structure": {"cell": {"a": 5.276, "c": 15.624}, "sites": [["Na", "6c", 0, 0, 0.1415], ["Pt", "6c", 0, 0, 0.3361], ["O", "18f", 0.0078, 0.3809, 0.9304]], "relaxed_in": "r²SCAN", "before_relaxation": {"source": "a calculated one from the Open Quantum Materials Database", "space_group": "R-3", "cell": {"a": 5.316, "c": 15.379}, "sites": [["Na", "6c", 0, 0, 0.1401], ["Pt", "6c", 0, 0, 0.3364], ["O", "18f", 0.0081, 0.381, 0.9284]]}}, "values": {"formation_energy_eV_per_atom": -0.951, "energy_above_hull_meV_per_atom": 40, "cohesive_energy_eV_per_atom": 4.01, "band_gap_eV": 0.0, "states_at_fermi_level_per_eV_per_atom": 0.08, "unenhanced_sommerfeld_coefficient_mJ_per_K2_per_mol_of_atoms": 0.18, "density_g_per_cm3": 7.04, "volume_Å3_per_atom": 12.56, "magnetic_order": "ferromagnetic", "kind_of_order_is_decided_in_this_method": false, "net_moment_μB_per_formula_unit": 1.0, "formation_energy_with_spin_orbit_eV_per_atom": -0.979, "band_gap_with_spin_orbit_eV": 0.0, "states_at_fermi_level_with_spin_orbit_per_eV_per_atom": null, "dimensions_of_bonding": 3, "is_polar": false, "nearest_neighbours_Å": {"Pt–O": 1.98, "Na–O": 2.28}, "neighbours": {"Na": "6 O (3 at 2.28 and 3 at 2.51 Å) [NaO₆ octahedron, angles 68 to 98°]", "Pt": "6 O at 1.98 Å [PtO₆ octahedron, angles 79 to 96°]", "O": "2 Pt at 1.98 Å (101° apart) and 2 Na at 2.28 and 2.51 Å"}, "shortest_distances_of_other_pairs_Å": {"Na–Pt": 3.04, "Pt–Pt": 3.05, "Na–Na": 3.15}, "lowest_mixture_of_other_formulas": [{"formula": "Na2PtO3", "space_group": "Fddd", "share_of_atoms": 0.6, "formation_energy_eV_per_atom": -1.335, "structure_is_from": "the Materials Project"}, {"formula": "PtO2", "space_group": "Pnnm", "share_of_atoms": 0.3, "formation_energy_eV_per_atom": -0.625, "structure_is_from": "the Materials Project"}, {"formula": "O2", "space_group": "C2/m", "share_of_atoms": 0.1, "formation_energy_eV_per_atom": -0.028, "structure_is_from": "the Materials Project"}], "energy_above_that_mixture_meV_per_atom": 40}, "notes_on_the_results": {"notes": ["The states at the Fermi level are averaged over about 0.1 eV. Its bands overlap so little that this average may be what gives it most of them, so they and the Sommerfeld coefficient are only rough.", "Through its 6 O, Na shares a face with 1 Pt, edges with 3 Na, and corners with 9 Pt. Through its 6 O, Pt shares a face with 1 Na, edges with 3 Pt, and corners with 9 Na.", "The relaxed crystal is itself among the listed phases, one from OQMD.", "The magnetic order is undecided, since the lowest states are too close to rank with confidence.", "The Pt ions lie on a symmetry axis and, by a rough count from the net moment, may have their d level partly filled, and no run started from a Jahn–Teller distortion that alternates from ion to ion. So r²SCAN could have missed a gap that needs such a distortion, or an order of the orbitals or charges.", "It has no gap, as the valence and conduction bands overlap, by at least 0.05 eV.", "With spin–orbit coupling it has no gap, as the valence and conduction bands, of both spins together, overlap by at least 0.23 eV. Without it there is none, as they overlap by at least 0.05 eV. The two overlaps come from different k-points, so a change in them needn't all be the coupling's.", "No value is given for the states at the Fermi level with spin–orbit coupling, since the states vary too steeply with energy there for an average to describe them."]}, "run_times": {"relaxation_and_ground_state": ["The learned potential PET-MAD, first guess at the structure, which DFT may not use (10 atoms): 9 s on 4 vCPUs (Intel Xeon).", "Our DFT code, r²SCAN single point, 5 runs (10 atoms): from 6 s (81 k-points, spin-polarised) to 10 s (196 k-points, spin-polarised, light settings) on 4 vCPUs (AMD EPYC), summing to 41 s.", "Our DFT code, r²SCAN single point, 10 runs (spin-polarised): from 4 s (20 atoms, 98 k-points, light settings) to 27 s (20 atoms, 100 k-points, light settings) on 16 vCPUs, summing to 2.1 min.", "Our DFT code, r²SCAN relaxation (10 atoms, 7×7×7 k-mesh, spin-polarised, 5 steps): 12 s on 16 vCPUs (Intel Xeon).", "Our DFT code, r²SCAN single point (10 atoms, 196 k-points, spin-polarised, light settings): 46 s on 4 vCPUs (AMD EPYC).", "Our DFT code, r²SCAN single point with band energies, 5 runs (10 atoms, 800 k-points, spin-polarised): from 12 s (bands at 19 k-points) to 47 s (bands at 1,075 k-points) on 16 vCPUs, summing to 2.2 min.", "Our DFT code, r²SCAN single point with density of states (10 atoms, 196 k-points, 1,568-point k-mesh for the density of states, spin-polarised): 12 s on 16 vCPUs (AMD EPYC).", "Our DFT code, r²SCAN+SOC single point with density of states (10 atoms, 196 k-points, 1,568-point k-mesh for the density of states): 49 s on 16 vCPUs (Intel Xeon).", "Our DFT code, r²SCAN+SOC single point with band energies (10 atoms, 196 k-points, bands at 17 k-points): 14 s on 16 vCPUs (Intel Xeon).", "Together these used 99 vCPU-minutes."]}}